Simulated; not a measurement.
{"property": "XPS core-level shifts at a defect", "host": "monoclinic ZrO₂", "formula": "ZrO2", "space_group": "P2_1/c", "defect": "Ga on a site of Zr next to a vacancy of O", "symbol": "Ga_Zr–v_O(-3)", "charge": -3, "series": ["Core-level shifts of Ga in monoclinic ZrO₂", "Core-level shifts of the host's atoms around a guest on a site of Zr next to a vacancy of O in monoclinic ZrO₂"], "method": "Every value is calculated by DFT, and not measured, in the plane-wave PAW program VASP 6.6.1. The cell has 144 sites, on a lattice from r²SCAN in our DFT code, with one mean-value k-point, a cutoff of 410 eV, a finer grid for the density than usual and the PAW files Ga_d_GW, O and Zr_sv. The start is the lowest state of this charge in an earlier search of many sites, shapes and spins, in r²SCAN and HSE06. Its relaxation is in the meta-GGA r²SCAN, as a closed shell. That state's bonds, charges and core levels are used to choose at most three atoms, within 5.5 Å of the defect. On that structure, r²SCAN, the screened hybrid HSE06 and the GGA PBEsol give each one's binding energy as the difference of two total energies (ΔSCF), without and with a whole core hole. Its electron leaves the cell, the valence electrons relax, and the atoms and the other core electrons are held. The hole has no spin, and there is no spin–orbit coupling. Such an energy holds a constant of the PAW file, so only its shift is given, from a reference in the same supercell. Our own code aligns each cell with the perfect one by its far atoms' core levels, and takes out the potential of a charged defect's images, as Kumagai and Oba's point charges (Phys. Rev. B 89, 195205) in the crystal's calculated static permittivity. Bader charges are from critic2, with the smooth valence density summed in the whole density's basins, so they can differ from all-electron ones. The warm-ups start from neutral atoms' density, which in a charged cell draws a harmless warning from VASP's mixer (BRMIX).", "definitions": "A positive shift is to a higher binding energy. It's that between two peaks of one sample, with one Fermi level, in the limit of few defects. A defect that moves the Fermi level also moves all the peaks together, which isn't counted. A charged defect's own potential is counted, with no screening by free carriers or by a nearby defect of the other sign. The initial-state part is from the Kohn–Sham core level in the ground state, and the screening part is the rest, which is negative where the electrons screen the hole better than at the reference. The final state is the one that an SCF with a closed shell reached, and there are no satellites, widths or intensities. Few atoms lie beside a dilute defect, so a shift doesn't show that its peak could be seen. A small v is a vacancy.", "lab_check": "This method missed its lab check, whose mark was a mean miss of 25%. On 36 shifts of a host's atom with one or two known bonds changed, r²SCAN's mean miss was 0.63 eV, or 56% of the measured shifts' mean size (59% in HSE06 and 52% in PBEsol). Of the 34 that were measured at 0.3 eV or more, it gave 33 the right sign and 1 almost no shift, but it gave the smaller shift of Si–H in silicon the wrong sign. All are lines of O, C, Si, Ge or As, so no metal's line was checked, and none was measured at a lone defect in a bulk crystal. They are of the same bond at a surface, at an interface or in a film, where its strain, screening and charge differ. Our shift was too large in 13 of the 14 where our defect was charged (mostly O–H), and too small in 15 of the 22 where it was neutral. On 6 shifts between two forms of a guest, mostly in heavily doped or implanted samples, r²SCAN's mean miss was 2.55 eV (89%), with every sign right. Most of that miss is from two shifts in SiO₂ between forms of opposite charge, which it made about 2.5 times too large.", "known_error": "In our tests in r²SCAN, a cell about twice as large moved 35 shifts at 16 charged defects by a mean 0.02 eV (1.5% of their mean size) and at most 0.08, and 12 shifts at 6 neutral ones by a mean 0.04 eV (6%) and at most 0.15, at a deep defect in silicon. A cutoff of 600 eV with harder PAW files for the light elements moved 20 shifts by a mean 0.01 eV (0.7%). Like atoms' core levels in the perfect cells differ by up to 0.04 eV, and mostly by under 0.01, so a shift of under 0.1 eV means little. Searching 61 defects again, with three times the random moves, found a lower state at 7 of their 183 stable charges (4%).", "lines": [{"line": "Ga 2p", "atom": "Ga1", "which": "the defect's own Ga", "neighbours_in_r²SCAN": "2 O at 1.89 to 2.46 Å and 1 Zr at 2.75 Å", "Bader_charge_in_r²SCAN_e": 0.35, "against": "the line of Ga_Zr(-1) in the same crystal", "shift_eV": {"r²SCAN": -1.43, "HSE06": -1.52, "PBEsol": -1.2}, "agreement_between_methods": "The three methods agree on the sign. They span 0.32 eV, or 23% of their mean size.", "parts_in_r²SCAN_eV": {"initial_state": -0.48, "screening": -0.95}, "alignment_and_images_included_in_r²SCAN_eV": -0.33, "reference_sites_in_r²SCAN": [{"neighbours": "6 O at 1.93 to 2.25 Å", "Bader_charge_e": 1.99}]}, {"line": "O 1s", "atom": "O2", "which": "the O whose bonds the defect changes most, or one of several such, which is on or near a site of its own, 1.9 Å from the nearest part of the defect", "neighbours_in_r²SCAN": "1 Ga at 1.89 Å and 2 Zr at 2.07 to 2.16 Å", "Bader_charge_in_r²SCAN_e": -1.3, "against": "the line of O on the same kind of site in the perfect crystal", "shift_eV": {"r²SCAN": -0.49, "HSE06": -0.53, "PBEsol": -0.46}, "shift_from_the_mean_line_of_all_its_sites_eV": {"r²SCAN": -0.71, "HSE06": -0.78, "PBEsol": -0.68}, "agreement_between_methods": "The three methods agree on the sign. They span 0.07 eV, or 14% of their mean size.", "parts_in_r²SCAN_eV": {"initial_state": -0.37, "screening": -0.12}, "alignment_and_images_included_in_r²SCAN_eV": -0.56, "reference_sites_in_r²SCAN": [{"share": 0.5, "neighbours": "4 Zr at 2.15 to 2.27 Å", "Bader_charge_e": -1.36, "shift_from_the_mean_eV": 0.22}, {"is_this_atom's": true, "share": 0.5, "neighbours": "3 Zr at 2.05 to 2.16 Å", "Bader_charge_e": -1.3, "shift_from_the_mean_eV": -0.22}]}, {"line": "Zr 3d", "atom": "Zr3", "which": "the Zr whose bonds the defect changes most, or one of several such, which is on or near a site of its own, 2.1 Å from the nearest part of the defect", "neighbours_in_r²SCAN": "6 O at 2.08 to 2.24 Å and 1 Ga at 2.75 Å", "Bader_charge_in_r²SCAN_e": 2.29, "against": "the line of Zr in the perfect crystal", "shift_eV": {"r²SCAN": -2.05, "HSE06": -2.37, "PBEsol": -1.79}, "agreement_between_methods": "The three methods agree on the sign. They span 0.58 eV, or 28% of their mean size.", "parts_in_r²SCAN_eV": {"initial_state": -1.0, "screening": -1.05}, "alignment_and_images_included_in_r²SCAN_eV": -0.55, "reference_sites_in_r²SCAN": [{"neighbours": "7 O at 2.05 to 2.27 Å", "Bader_charge_e": 2.67}]}], "structure_in_r²SCAN": {"shape": "One Ga lies between the sites, with 2 O at 1.89 to 2.46 Å and 1 Zr at 2.75 Å. A 7-fold site of Zr is empty, 1.43 Å from the Ga. A 3-fold site of O is empty, 1.08 Å from the Ga. The two empty sites are 2.07 Å apart. The empty site of O is of kind 2 of 2, which has 3 Zr at 2.05 to 2.16 Å in the perfect crystal.", "largest_force_eV_per_Å": 0.03, "triplet_above_the_closed_shell_at_this_structure_and_k_point_eV": 0.53, "nearest_and_most_shifted_atoms": {"columns": "atom, x, y and z (Å from the defect's middle), Bader charge (e), and initial-state shift (eV; Ga 2p, O 1s and Zr 3d) from its own site in the perfect crystal, or for one of the defect's own atoms from its reference", "rows": ["Ga1 -0.305 -0.122 0.361 +0.35 -0.48", "O2 -0.168 -1.983 0.677 -1.30 -0.37", "Zr3 -1.931 2.098 0.487 +2.29 -1.00", "O4 1.589 1.005 1.453 -1.33 -0.75", "Zr5 -1.376 -0.081 -2.356 +2.49 -0.86", "O6 0.275 -1.127 -2.180 -1.25 -0.85", "O7 -2.899 1.046 -1.202 -1.40 -0.26", "O8 2.212 1.195 -1.321 -1.30 -0.90", "O9 2.774 -1.722 -1.176 -1.31 -1.15", "O10 2.281 -1.662 1.739 -1.31 -1.00", "O11 -0.143 3.153 0.669 -1.32 -0.39", "O12 -0.294 1.530 -2.945 -1.32 -0.36", "O13 -2.470 -1.599 -1.027 -1.38 -0.39", "O14 -1.268 1.731 2.540 -1.32 -0.44", "O15 -0.550 -1.081 3.259 -1.32 -0.36", "Zr16 -2.293 -0.020 2.943 +2.47 -0.80"]}, "references": {"Ga_Zr(-1)": "One Ga lies on a 7-fold site of Zr, with 6 O at 1.93 to 2.25 Å."}, "primitive_cell_Å": ["5.1534 0.0000 -0.0098", "0.0000 5.2249 0.0000", "-0.8617 0.0000 5.2606"], "supercell_matrix": [[-1, -2, -1], [1, -2, 1], [-2, 1, 1]], "nearest_image_Å": 12.5}, "run_times": ["r²SCAN relaxation in VASP, with core levels and a triplet's single point, 2 runs (143 to 144 atoms): 1,175 to 1,864 s each on 16 vCPUs (AMD EPYC).", "r²SCAN relaxation of the perfect cell in VASP, with core levels (144 atoms): 244 s on 16 vCPUs (Intel Xeon).", "r²SCAN single point in VASP, and its Bader charges in critic2, 3 runs (143 to 144 atoms): 344 to 491 s each on 16 vCPUs (AMD EPYC).", "r²SCAN single points without a core hole and with each, in VASP, from a semilocal warm-up, 4 runs (143 to 144 atoms): 432 to 931 s each on 16 vCPUs (AMD EPYC, Intel Xeon).", "HSE06 single point without a core hole, in VASP, from a semilocal warm-up, 3 runs (143 to 144 atoms): 681 to 1,367 s each on 16 vCPUs (AMD EPYC, Intel Xeon).", "HSE06 single point with a core hole, in VASP, from a semilocal warm-up, 7 runs (143 to 144 atoms): 877 to 1,371 s each on 16 vCPUs (AMD EPYC, Intel Xeon).", "PBEsol single points without a core hole and with each, in VASP, from a semilocal warm-up, 4 runs (143 to 144 atoms): 292 to 744 s each on 16 vCPUs (AMD EPYC, Intel Xeon).", "PBEsol single point without a core hole, in VASP, from a semilocal warm-up (144 atoms): 203 s on 16 vCPUs (AMD EPYC)."]}